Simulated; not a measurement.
{"formula": "LiEu4Ti3O12", "space_group": "P-1", "property": "Mössbauer parameters", "of": {"nucleus": "151Eu"}, "method": {"name": "r²SCAN", "program": "dft", "known_error": "In our tests its isomer shifts missed 26 measured ones by 1.3 mm/s on average, of a range of 14."}, "notes": ["The parameters are for atoms at rest. Velocities are for the γ ray of 21.54 keV. The coupling is eQVzz, for the ground level's tabulated quadrupole moment Q of +903 mb (Stone, IAEA, INDC(NDS)-0833, 2021). A site's number counts its element's sites in the structure's order.", "The isomer shift is against EuF₃, from the density at the nucleus by a straight line that is fitted to the measured shifts of 26 sites. It spreads the shifts of Eu(II) about half as widely again as they are measured. For Eu(III) it has held only in oxides and a fluoride. Beside Cl and Br, r²SCAN left that ion partly divalent, and its shift 4 mm/s too low. We haven't compared this nucleus's calculated couplings with measured ones.", "Spin–orbit coupling is left out, which can move the gradients at and beside Eu. In our tests it moved some heavy elements' by next to nothing, and Bi's in Bi₂Se₃ by over half.", "The gradients are those of the magnetic state, whose order, uneven filling of the orbitals or slight distortion can give a site a gradient or an asymmetry that the structure's symmetry forbids.", "In a metal, Eu that is really trivalent or of intermediate valence can come out too nearly divalent, with a shift that is several mm/s too low.", "The remaining notes are on the crystal's structure and ground state.", "r²SCAN can make the volume of a compound of divalent Eu 5% too small. It also binds trivalent Eu too weakly, by about 0.6 eV for each Eu atom beyond its usual error, in our test against measurement.", "r²SCAN can choose the wrong magnetic order in a metal."], "caution": "The crystal's structure or ground state is in some doubt; see the notes after the results.", "values": {"sites": {"Eu1": {"isomer_shift_mm_per_s": -2.0, "quadrupole_coupling_mm_per_s": null}, "Eu2": {"isomer_shift_mm_per_s": -2.2, "quadrupole_coupling_mm_per_s": null}}, "mean_isomer_shift_mm_per_s": -2.1}, "structure": {"cell": {"a": 5.416, "b": 5.551, "c": 7.732, "alpha": 90.39, "beta": 90.53, "gamma": 89.97}, "sites": [["Li", "1a", 0, 0, 0], ["Eu", "2i", 0.0141, 0.4387, 0.2307], ["Eu", "2i", 0.4913, 0.9571, 0.2359], ["Ti", "1b", 0, 0, 0.5], ["Ti", "1e", 0.5, 0.5, 0], ["Ti", "1h", 0.5, 0.5, 0.5], ["O", "2i", 0.0892, 0.9746, 0.7353], ["O", "2i", 0.2129, 0.707, 0.4492], ["O", "2i", 0.2126, 0.6917, 0.0419], ["O", "2i", 0.2927, 0.2118, 0.4528], ["O", "2i", 0.3085, 0.213, 0.0396], ["O", "2i", 0.4157, 0.4819, 0.7448]], "relaxed_in": "r²SCAN", "starting_structure": "a guess, made by putting other elements into another crystal's structure, and relaxing or resizing it with learned potentials"}, "ground_state": {"method": "r²SCAN", "program": "dft", "energy_above_hull_meV_per_atom": 6, "magnetic_order": "ferromagnetic"}, "notes_on_the_results": {"notes": ["At Eu1 the calculation gives a quadrupole coupling eQVzz of −18.20 mm/s, from Vzz = −14.5 at 33° to its shortest bond (to O) and η = 0.12, with Vzz in 10²¹ V/m².", "At Eu2 the calculation gives a quadrupole coupling eQVzz of −13.17 mm/s, from Vzz = −10.5 at 35° to its shortest bond (to O) and η = 0.15, with Vzz in 10²¹ V/m².", "No quadrupole coupling is given as a value, since the f shell isn't half full, and this calculation can't be relied on for which of its orbitals are filled.", "No hyperfine field is given, since in our tests at Eu and Gd its contact part was 3 to 8 times the whole measured field.", "The remaining notes are on the crystal's structure and ground state.", "Its Eu has a moment of about 6 μB, which marks it as trivalent, or nearly so. The real trivalent ion has no moment in its ground state, since its orbital moment, which is left out here, cancels its spin. r²SCAN also puts its one empty majority-spin 4f level at or just above the Fermi level, which closes any real gap or makes it far too narrow.", "The ground state's Fermi level lies less than 0.1 eV above a gap of about 0.4 eV, with 1 electron between them for every 20 atoms, and about 0.2 eV below a gap of about 1.0 eV, with 3 holes between them for every 20 atoms. r²SCAN puts europium's filled 4f states too high, which often closes a gap, and then makes its magnetic order unreliable. In that functional the crystal's electrons nearly fill whole bands, so the real one may well be a semiconductor."]}, "run_times": {"this_property": ["r²SCAN single point with electric field gradients, 2 runs (20 atoms, spin-polarised): 3.1 min (378 k-points) and 12 min (768 k-points) on 16 vCPUs."]}}